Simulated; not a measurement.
{"formula": "La2TiVO6", "space_group": "P2_1/c", "property": "lattice thermal conductivity", "of": {"temperature_K": 300}, "method": {"name": "the phonons' Boltzmann equation with three-phonon, four-phonon and isotope scattering but none by spins, and wave-like tunnelling between branches, on forces from r²SCAN+U", "program": "The DFT code, phono3py 4.13 and FourPhonon 1.3, with our own scripts for the force constants", "known_error": "In our test of r²SCAN near 300 K on 44 crystals that are bonded in three dimensions, it lay typically 13% above single crystals' measured values and 50% above polycrystals', and one in ten was off by a factor of 2. None of those was a metal or a magnet, or held hydrogen."}, "notes": ["The crystal is taken as perfectly ordered, and any mixing of its elements on one kind of site, as in a solid solution, would usually lower the conductivity, and greatly if their masses differ widely.", "The conductivity is a mean over directions, for the perfect lattice as it is at 0 K, whether or not that survives to this temperature.", "The force constants were fitted to the forces in 70 randomly displaced supercells, with Born charges found by perturbation theory with PBEsol+U, on the crystal as relaxed in that, with a U of 2.4 eV on V.", "The forces are those of the antiferromagnetic state that was calculated, at 0 K. Heat that the spins carry is left out, and so is their scattering of phonons. That scattering would lower the lattice's part, above all where the spins are disordered. In our test at 300 K, MnF₂, MnO and MnTe, and NiO and Fe₂O₃ with a U, came out at 0.7 to 1.4 times their measured conductivities, but Cr₂O₃ at 3.4 times.", "The strongest bonds set the cubic forces' share, which says little of a loosely held atom.", "The carriers' medians are weighted by the heat that each mode carries, and that of the free path needn't be the product of the other two. These medians follow whichever modes still carry the heat, so more scattering can raise them.", "Branches are counted from the lowest at each wavevector.", "The phonons' mesh has 315 wavevectors, and a listed mode's share of the heat is that of all its equivalent wavevectors together. The modes nearest Γ also stand for the longer waves that the mesh misses, so their shares, and those of the lowest frequencies, depend on the mesh.", "Tunnelling between branches is in the conductivity, and is left out of the shares of the heat and of the medians.", "The heat capacity and the diffusivity too are the vibrations' alone.", "Wavevectors q are in the reciprocal axes of the conventional cell.", "The remaining notes are on the crystal's structure and ground state.", "In our tests on oxides, the gap in r²SCAN with a U missed measured ones by 0.5 eV on average, and was about as often too wide as too narrow.", "r²SCAN+U can choose the wrong magnetic order, or give one to a crystal that really has none."], "caution": "The crystal's structure or ground state is in some doubt; see the notes after the results.", "structure": {"cell": {"a": 5.577, "b": 5.636, "c": 9.668, "beta": 125.15}, "sites": [["La", "4e", 0.2431, 0.0389, 0.7506], ["Ti", "2a", 0, 0, 0], ["V", "2d", 0.5, 0, 0.5], ["O", "4e", 0.1579, 0.2184, 0.4562], ["O", "4e", 0.2396, 0.7032, 0.4586], ["O", "4e", 0.3223, 0.0203, 0.2419]], "relaxed_in": "r²SCAN+U (U = 1.4 eV on Ti and 1 eV on V)", "starting_structure": "a calculated one from the Alexandria database"}, "values": {"conductivity_W_per_m_K": 4.8, "conductivity_by_axis_W_per_m_K": {"a": 5.1, "b": 4.1, "c": 5.4}, "principal_conductivities_W_per_m_K": [4.1, 4.9, 5.4], "isotopically_pure_conductivity_W_per_m_K": 4.8, "conductivity_in_100_nm_grains_W_per_m_K": 2.9, "conductivity_by_axis_within_one_100_nm_grain_W_per_m_K": {"a": 3.0, "b": 2.6, "c": 3.1}, "frequency_below_which_heat_is_carried_in_100_nm_grains_cm-1": {"50%": 65, "90%": 247}, "percent_of_heat_by_the_lowest_three_branches_in_100_nm_grains": 69, "lattice_thermal_diffusivity_mm2_per_s": 1.8, "isochoric_heat_capacity_MJ_per_m3_K": 2.68, "heat_carriers": {"median_free_path_nm": 67, "median_speed_km_per_s": 3.2, "median_lifetime_ps": 21, "percent_of_heat_capacity_that_carries_half_the_heat": 0.33}, "frequency_below_which_heat_is_carried_cm-1": {"50%": 52, "90%": 180}, "percent_of_heat_by_frequency_cm-1": {"0 to 50": 43, "50 to 100": 42, "100 to 150": 4, "150 to 200": 3, "200 to 250": 3, "250 to 300": 2, "over 300": 3}, "percent_of_heat_by_branch": {"1": 28, "2": 26, "3": 28, "4": 1, "5": 2, "6": 1, "7 to 60": 14}, "modes_that_carry_the_most_heat": [{"branch": 3, "at": "q = (1/9, 0, −1/5)", "equivalent_wavevectors": 2, "frequency_cm-1": 50, "speed_km_per_s": 6.3, "lifetime_ps": 46, "percent_of_heat": 7.2}, {"branch": 3, "at": "q = (1/9, 0, 0)", "equivalent_wavevectors": 2, "frequency_cm-1": 52, "speed_km_per_s": 6.1, "lifetime_ps": 34, "percent_of_heat": 5.2}, {"branch": 3, "at": "q = (0, 0, 1/5)", "equivalent_wavevectors": 2, "frequency_cm-1": 55, "speed_km_per_s": 6.2, "lifetime_ps": 26, "percent_of_heat": 4.2}, {"branch": 1, "at": "q = (0, 0, 1/5)", "equivalent_wavevectors": 2, "frequency_cm-1": 29, "speed_km_per_s": 3.4, "lifetime_ps": 61, "percent_of_heat": 3.1}, {"branch": 3, "at": "q = (0, 1/7, 0)", "equivalent_wavevectors": 2, "frequency_cm-1": 47, "speed_km_per_s": 4.8, "lifetime_ps": 25, "percent_of_heat": 2.8}, {"branch": 1, "at": "q = (0, 1/7, 0)", "equivalent_wavevectors": 2, "frequency_cm-1": 30, "speed_km_per_s": 3.4, "lifetime_ps": 49, "percent_of_heat": 2.8}, {"branch": 2, "at": "q = (1/9, 1/7, −1/5)", "equivalent_wavevectors": 4, "frequency_cm-1": 42, "speed_km_per_s": 3.4, "lifetime_ps": 28, "percent_of_heat": 2.5}, {"branch": 1, "at": "q = (1/9, 0, −1/5)", "equivalent_wavevectors": 2, "frequency_cm-1": 27, "speed_km_per_s": 3.5, "lifetime_ps": 52, "percent_of_heat": 2.5}], "heat_capacity_weighted_anharmonic_linewidth_percent_of_frequency": 2.5, "cubic_forces_at_classical_thermal_displacements_percent_of_harmonic": 15, "four_phonon_percent_of_heat_carrying_phonons_scattering": 4, "tunnelling_percent_of_conductivity": 9}, "ground_state": {"method": "r²SCAN+U", "program": "dft", "energy_above_hull_meV_per_atom": 0, "magnetic_order": "antiferromagnetic"}, "notes_on_the_results": {"notes": ["The direction of the lowest principal value lies along b.", "The conductivity would be 4% higher without four-phonon scattering, and unchanged in the relaxation-time approximation.", "Our own correction for the longest sound waves, which phono3py's mesh samples poorly, gives 20% of the conductivity.", "The grains' walls are taken to scatter every phonon. The conductivity in grains includes 0.42 W/(m K) of tunnelling, which was calculated again with the walls' scattering added to the modes' widths. The values by axis within one grain include tunnelling.", "Tunnelling isn't calculated again for the mean values without four-phonon scattering and with one isotope of each element, but is held at 0.42 W/(m K).", "By the fitted force constants, the lowest optical mode at Γ is 83 cm⁻¹, with 93% of its kinetic energy on La; and the lowest mode of the waves that double the cell, at q = (0, 0, 1/2), is 68 cm⁻¹, with 74% of its kinetic energy on La and 14% on O. A mode can be low because its atoms are heavy, so these shares needn't show which atom is held most loosely.", "A separate calculation of its harmonic spectrum, by frozen waves, found no imaginary mode at its own wavevectors.", "The remaining notes are on the crystal's structure and ground state.", "The lowest calculated mixture of competing phases rests on the fitted energy of V, with which that metal's compounds are usually off by 0.1 eV for each of its atoms, and seldom by over 0.3. Alloys and other metal-rich compounds of V are left out in r²SCAN+U, and one of them might lower the mixture."]}, "run_times": {"this_property": ["Drawing of randomly displaced supercells: 2 s on 4 vCPUs (AMD EPYC).", "r²SCAN+U single point, 74 runs (spin-polarised): from 23 s (60 atoms, 12 k-points) to 2.4 min (100 atoms, 12 k-points) on 16 vCPUs, summing to 71 min.", "PBEsol+U single point (20 atoms, 36 k-points, spin-polarised): 34 s on 4 vCPUs (AMD EPYC).", "PBEsol+U single point, 2 runs (20 atoms, spin-polarised): 26 s (150 k-points) and 34 s (192 k-points) on 16 vCPUs.", "PBEsol+U relaxation (20 atoms, 72 k-points, spin-polarised, 6 steps): 27 s on 16 vCPUs (AMD EPYC).", "PBEsol+U single point with band energies, 3 runs (20 atoms, 150 k-points, spin-polarised): from 24 s (bands at 17 k-points) to 53 s (bands at 278 k-points) on 16 vCPUs (AMD EPYC), summing to 1.9 min.", "PBEsol+U DFPT permittivity and Born charges with their ground state (20 atoms, 96 k-points, further k-points of its own for the field's response, spin-polarised): 4.8 min on 16 vCPUs (AMD EPYC).", "phono3py and FourPhonon, phonon Boltzmann transport with three-phonon scattering and randomly sampled four-phonon processes, after a fit of force constants to given forces (20 atoms, 315 three-phonon q-points): 5.1 min on 16 vCPUs (Intel Xeon).", "Together these used 23 vCPU-hours."]}}